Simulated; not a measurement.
{"formula": "SrGeS2", "space_group": "Pm", "property": "large polarons", "method": {"name": "r²SCAN, by Fröhlich's model and Feynman's solution of it, from the band masses, the Born charges and the vibrations at Γ", "program": "dft", "known_error": "In our tests on six simple semiconductors and halides, the electrons' coupling lay within 20% of the value that follows from measurements in five (listed by Devreese, arXiv:cond-mat/0004497) and was half of it in CuCl (whose measured phonon we took from memory), and holes, edges of d or f bands and compounds of Pb, Bi or Po weren't tested."}, "notes": ["Masses are in electron masses, at the polar phonons' energy from each band edge, and α is the Fröhlich coupling. The model leaves out short-range forces, which can trap a carrier whatever its α.", "Here k is in the reciprocal vectors of the cell that is given."], "caution": "Some of these results are doubtful; see the notes after them.", "structure": {"cell": {"a": 4.174, "b": 4.06, "c": 5.79, "beta": 106.62}, "sites": [["Sr", "1a", 0, 0, 0], ["Ge", "1b", 0.369, 0.5, 0.4667], ["S", "1a", 0.7091, 0, 0.4406], ["S", "1b", 0.4555, 0.5, 0.873]], "relaxed_in": "r²SCAN", "starting_structure": "a calculated one from the Alexandria database"}, "values": {"electron_frohlich_coupling": 1.27, "electron_polaron_binding_meV": 39, "electron_polaron_mass_m_e": 0.64, "hole_frohlich_coupling": 1.4, "hole_polaron_binding_meV": 42, "hole_polaron_mass_m_e": 0.8, "mean_longitudinal_polar_phonon_meV": 30}, "ground_state": {"method": "r²SCAN", "program": "dft", "energy_above_hull_meV_per_atom": 68, "magnetic_order": "none"}, "notes_on_the_results": {"notes": ["ε∞ is 7.92 and ε₀ is 22.8, and 1/ε∞ − 1/ε₀, as a mean over directions, is 0.0768. The longitudinal polar modes that screen most lie between 20 and 45 meV.", "Electrons, at a point near k = (0.49, 0, −0.41): the conductivity mass is 0.48, and α uses ⟨√m⟩² = 0.58. Summed over the polar modes, α is 1.27, and with a mean phonon of 30 meV the length √(ħ/2mω) is 14.9 Å. The polaron is bound by 38.7 meV, and its mass is 0.64. With the band's anisotropy, the coupling is taken to add to the polaron's mass as α = 1.52 would in a round band. By direction and band, the masses run from about 0.25 to 2.1 or more, so one mass stands for them only roughly.", "Holes, at the zone-boundary point k = (0.5, 0, −0.5): the conductivity mass is 0.58, and α uses ⟨√m⟩² = 0.69. Summed over the polar modes, α is 1.40, and with a mean phonon of 30 meV the length √(ħ/2mω) is 13.6 Å. The polaron is bound by 42.5 meV, and its mass is 0.80. With the band's anisotropy, the coupling is taken to add to the polaron's mass as α = 1.72 would in a round band. By direction and band, the masses run from about 0.31 to 2.4 or more, so one mass stands for them only roughly.", "With so narrow a calculated gap, ε∞ and a light band's mass can be far off, and the polarons' values with them.", "The remaining notes are on the crystal's structure and ground state.", "At its size, the gap in r²SCAN is typically 20 to 40% too narrow, by our tests, and can be under half the real one."]}, "run_times": {"this_property": ["r²SCAN DFPT Γ-point phonons, permittivity and Born charges with their ground state (4 atoms, 240 k-points, 968-point k-mesh for the density and further k-points of its own for the field's response): 38 s on 16 vCPUs (AMD EPYC).", "r²SCAN single point with band energies, 3 runs (4 atoms, 96 k-points): from 7 s (bands at 1 k-point) to 13 s (bands at 197 k-points) on 4 vCPUs (Intel Xeon), summing to 30 s.", "Together these used 12 vCPU-minutes."]}}